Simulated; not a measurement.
{"formula": "NdBC", "space_group": "P2_12_12_1", "property": "electric field gradients and quadrupole couplings", "method": {"name": "r²SCAN", "program": "our DFT code", "known_error": "In our tests on 74 crystals, 83 quadrupole couplings of various elements lay typically 10% from the measured ones, and within 25% four times in five, though small ones can be far off."}, "notes": ["The gradients are for atoms at rest. Vzz is the tensor's principal value of largest size. A coupling is the size of eQVzz/h, for the isotope's tabulated quadrupole moment Q (Stone, IAEA, INDC(NDS)-0833, 2021). A site's number counts its element's sites in the structure's order.", "In our tests on five metals of lanthanides with 4f in the core, each relaxed in both codes, our DFT code's and VASP's gradients at atoms other than the lanthanide and Pt differed by up to a quarter, and small ones and their asymmetries by more.", "Any hyperfine field from the 4f moments of Nd is left out.", "The remaining notes are on the crystal's structure and ground state.", "Nd is calculated as trivalent, with its 4f electrons held in the core, so their moment and levels are left out. Its PAW file is pslibrary's, regenerated with an added f projector that was set by agreement with VASP."], "structure": {"cell": {"a": 8.447, "b": 8.495, "c": 12.285}, "sites": [["Nd", "4a", 0.0488, 0.0966, 0.1402], ["Nd", "4a", 0.0629, 0.6987, 0.6341], ["Nd", "4a", 0.158, 0.5937, 0.9044], ["Nd", "4a", 0.1604, 0.9911, 0.4208], ["Nd", "4a", 0.245, 0.2894, 0.6744], ["B", "4a", 0.0181, 0.8897, 0.9592], ["B", "4a", 0.0611, 0.2971, 0.3212], ["B", "4a", 0.0948, 0.9766, 0.74], ["B", "4a", 0.1161, 0.3964, 0.2136], ["B", "4a", 0.1827, 0.3085, 0.9919], ["C", "4a", 0.0239, 0.305, 0.4394], ["C", "4a", 0.0561, 0.8897, 0.8414], ["C", "4a", 0.1449, 0.3952, 0.0934], ["C", "4a", 0.1453, 0.9972, 0.6269], ["C", "4a", 0.2446, 0.2989, 0.8812]], "relaxed_in": "r²SCAN", "starting_structure": "a calculated one from the Materials Project"}, "values": {"sites": {"Nd1": {"Vzz_1e21_V_per_m2": null}, "Nd2": {"Vzz_1e21_V_per_m2": null}, "Nd3": {"Vzz_1e21_V_per_m2": null}, "Nd4": {"Vzz_1e21_V_per_m2": null}, "Nd5": {"Vzz_1e21_V_per_m2": null}, "B1": {"Vzz_1e21_V_per_m2": -2.02, "asymmetry": 0.34, "Vzz_axis": "at 13° to its shortest bond (to C)", "isotope": "11B", "quadrupole_coupling_size_MHz": 1.99, "highest_NQR_line_MHz": 1.01}, "B2": {"Vzz_1e21_V_per_m2": -1.63, "asymmetry": 0.26, "Vzz_axis": "towards a neighbouring C", "isotope": "11B", "quadrupole_coupling_size_MHz": 1.6, "highest_NQR_line_MHz": 0.81}, "B3": {"Vzz_1e21_V_per_m2": -2.45, "asymmetry": 0.31, "Vzz_axis": "towards a neighbouring C", "isotope": "11B", "quadrupole_coupling_size_MHz": 2.4, "highest_NQR_line_MHz": 1.22}, "B4": {"Vzz_1e21_V_per_m2": -1.8, "asymmetry": 0.33, "Vzz_axis": "towards a neighbouring C", "isotope": "11B", "quadrupole_coupling_size_MHz": 1.77, "highest_NQR_line_MHz": 0.901}, "B5": {"Vzz_1e21_V_per_m2": -2.46, "asymmetry": 0.24, "Vzz_axis": "towards a neighbouring C", "isotope": "11B", "quadrupole_coupling_size_MHz": 2.41, "highest_NQR_line_MHz": 1.22}, "C1": {"Vzz_1e21_V_per_m2": -2.29, "asymmetry": 0.3}, "C2": {"Vzz_1e21_V_per_m2": -1.69, "asymmetry": 0.32}, "C3": {"Vzz_1e21_V_per_m2": -1.89, "asymmetry": 0.61}, "C4": {"Vzz_1e21_V_per_m2": -2.13, "asymmetry": 0.17}, "C5": {"Vzz_1e21_V_per_m2": -2.35, "asymmetry": 0.31}}}, "ground_state": {"method": "r²SCAN", "program": "our DFT code", "energy_above_hull_meV_per_atom": 0, "magnetic_order_without_4f_moments": "none"}, "notes_on_the_results": {"notes": ["In 10²¹ V/m², Vzz comes out as +12.3 (asymmetry 0.22) at Nd1, +16.7 (asymmetry 0.02) at Nd2, +14.2 (asymmetry 0.38) at Nd3, −2.42 (asymmetry 0.71) at Nd4 and +7.11 (asymmetry 0.57) at Nd5. That isn't given as a value, since the 4f electrons are frozen as a round shell, which leaves out their own gradient.", "By Löwdin's projections, B1's p orbital along the axis of Vzz holds 0.89 electrons, and the two across it 0.80 each on average; B3's p orbital along the axis of Vzz holds 0.90 electrons, and the two across it 0.77 each on average; B5's p orbital along the axis of Vzz holds 0.90 electrons, and the two across it 0.78 each on average. These counts move charge from anions to cations, so they compare only between sites with like neighbours, and to about 0.03 electron. In our tests an imbalance of under 0.2 electron followed the gradient poorly.", "At C1, C2, C3, C4 and C5, a coarser mesh of k-points may change the gradient by up to a quarter, or by 0.04 × 10²¹ V/m² where it is small."]}, "run_times": {"this_property": ["Our DFT code, r²SCAN single point with electric field gradients, 2 runs (60 atoms): 43 s (72 k-points) and 55 s (120 k-points) on 16 vCPUs (AMD EPYC).", "Our DFT code, r²SCAN single point (60 atoms, 100 k-points): 89 s on 16 vCPUs (AMD EPYC).", "Together these used 50 vCPU-minutes."]}}